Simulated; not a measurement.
{"formula": "Y4CuAg", "space_group": "P4/mmm", "property": "altermagnetism and spin splitting", "method": {"name": "r²SCAN", "program": "dft", "known_error": "Its classing of a given order agreed with a second analysis for all 137 antiferromagnets in our tests, so it is as sure as the calculated order and structure."}, "notes": ["The remaining notes are on the crystal's structure and ground state.", "r²SCAN can give a metal moments that are too large, or that the real one lacks, and can choose the wrong order."], "values": {"is_altermagnet": false, "largest_spin_moment_within_a_sphere_μB": 0.23}, "structure": {"cell": {"a": 3.555, "c": 12.416}, "sites": [["Y", "2g", 0, 0, 0.35], ["Y", "2h", 0.5, 0.5, 0.1353], ["Cu", "1a", 0, 0, 0], ["Ag", "1d", 0.5, 0.5, 0.5]], "relaxed_in": "r²SCAN", "starting_structure": "a calculated one from the Alexandria database"}, "ground_state": {"method": "r²SCAN", "program": "dft", "energy_above_hull_meV_per_atom": 46, "magnetic_order": "antiferromagnetic"}, "notes_on_the_results": {"notes": ["In the calculated order, spins are opposed in all of the Y2–Y2 pairs at 3.36 Å and in none of the Y1–Y1 pairs at 3.56 Å. An element's sites are numbered as they come in the structure. The real crystal's pattern can be another.", "It isn't an altermagnet, since an inversion takes one spin's atoms to the other's, which makes the two spins' bands the same at every k-point. None of the orders that were searched is one."]}}